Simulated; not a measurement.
{"formula": "CeCdAsO", "space_group": "P4/nmm", "property": "Bader charges", "method": {"name": "r²SCAN, with Bader's analysis of the density", "program": "our DFT code", "known_error": "In our tests on over 100 crystals, our DFT code's and VASP's mean charges of an element differed by 0.01 e in the median, and by about 0.3 e at most, in perchlorates, where our DFT code's match a calculation with all the electrons."}, "notes": ["A Bader charge is not an oxidation state: in a salt it's usually smaller, and in an alloy it also counts how the atoms share the space.", "Our own script averages the atoms' charges, and gives any maximum of the density on a bond between two like atoms of a non-metal or metalloid to those atoms.", "The remaining notes are on the crystal's structure and ground state.", "r²SCAN leaves the 4f electron of trivalent Ce at the Fermi level, which can make an insulator a metal. A partly filled 4f shell has several states in r²SCAN, and a calculation can end in one that is up to 0.1 eV per atom above the lowest.", "Beside the open 4f shell of trivalent Ce, Eu or Yb, the gap in r²SCAN usually opens at the 4f levels, and was 4 to 8 times too narrow in our tests on five oxides.", "r²SCAN can choose the wrong magnetic order, or give one to a crystal that really has none."], "caution": "The crystal's structure or ground state is in some doubt; see the notes after the results.", "values": {"mean_charges_e": {"Ce": 2.01, "Cd": 0.42, "As": -1.09, "O": -1.34}, "mean_basin_volumes_Å3": {"Ce": 19.6, "Cd": 19.3, "As": 29.0, "O": 13.4}}, "structure": {"origin_choice": 2, "cell": {"a": 4.194, "c": 9.238}, "sites": [["Ce", "2c", 0.25, 0.25, 0.3769], ["Cd", "2a", 0.75, 0.25, 0], ["As", "2c", 0.25, 0.25, 0.8061], ["O", "2b", 0.75, 0.25, 0.5]], "relaxed_in": "r²SCAN", "starting_structure": "a measured one from the Crystallography Open Database"}, "ground_state": {"method": "r²SCAN", "program": "our DFT code", "energy_above_hull_meV_per_atom": 0, "magnetic_order": "antiferromagnetic", "kind_of_order_is_decided_in_this_method": false}, "notes_on_the_results": {"notes": ["The remaining notes are on the crystal's structure and ground state.", "The magnetic order is undecided, since the states that were compared may fill their orbitals differently.", "In its magnetic order, a distortion strains the crystal by up to 0.2% and shifts atoms by up to 0.03 Å, which is averaged out in the structure that is given."]}, "run_times": {"this_property": ["Our DFT code, r²SCAN single point with Bader charges (16 atoms, 126 k-points, spin-polarised): 2.6 min on 16 vCPUs (AMD EPYC)."]}}